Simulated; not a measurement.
{"formula": "Y5Si2Te", "space_group": "I4/mcm", "property": "relaxed structure and formation energy", "method": {"name": "r²SCAN", "program": "dft", "known_error": "On alloys and other crystals with few anions or none in our tests, it missed measured formation enthalpies by 0.05 eV per atom and volumes by 1.5% on average. Its competing phases and elements may have used any of our builds. Put on one zero, their energies agreed within 0.13 meV per atom in nine of ten, but about one magnetic run in fifty ended in another state."}, "notes": ["A learned potential took the relaxation's first steps, and DFT finished it. No distortion of lower symmetry was looked for, except any that an order of spins or orbitals brings, so the crystal may be unstable against one.", "The values with spin–orbit coupling rest on a further run, with no atom moved and the spins started along c. All the others leave it out.", "The hull is built from a list of measured and predicted phases of these elements, in the same method. Most of those were relaxed by a learned potential and then loosely by DFT, which in a few left the potential's cell as it was.", "In our tests the cohesive energies of 22 transition metals missed by 0.4 eV per atom on average, and a compound carries its elements' errors in proportion.", "The states at the Fermi level are averaged over about 0.1 eV.", "A label such as Y1 counts that element's sites, in the structure's order.", "The formation energy is relative to hcp Y (ferromagnetic in r²SCAN, unlike the real metal; the moments lower that metal by about 40 meV per Y atom), diamond Si and trigonal Te.", "Our list of phases has no other structure of this formula, so none was compared.", "r²SCAN can give a metal moments that are too large, or that the real one lacks, and can choose the wrong order."], "values": {"formation_energy_eV_per_atom": -0.867, "energy_above_hull_meV_per_atom": 67, "cohesive_energy_eV_per_atom": 4.89, "band_gap_eV": 0.0, "states_at_fermi_level_per_eV_per_atom": 0.64, "unenhanced_sommerfeld_coefficient_mJ_per_K2_per_mol_of_atoms": 1.5, "density_g_per_cm3": 5.06, "volume_Å3_per_atom": 25.75, "magnetic_order": "ferromagnetic", "kind_of_order_is_decided_in_this_method": true, "net_moment_μB_per_formula_unit": 2.83, "formation_energy_with_spin_orbit_eV_per_atom": -0.864, "band_gap_with_spin_orbit_eV": 0.0, "states_at_fermi_level_with_spin_orbit_per_eV_per_atom": 0.63, "dimensions_of_bonding": 3, "is_polar": false, "nearest_neighbours_Å": {"Y–Si": 2.88, "Y–Te": 3.28}, "neighbours": {"Y1": "4 Si at 2.97 Å, 2 Te at 3.44 Å and 8 Y at 3.49 Å", "Y2": "3 Si (1 at 2.88 and 2 at 3.03 Å), 2 Te at 3.28 Å and 4 Y (1 at 3.48, 2 at 3.49 and 1 at 3.63 Å)", "Si": "8 Y (2 at 2.88, 2 at 2.97 and 4 at 3.03 Å)", "Te": "10 Y (8 at 3.28 and 2 at 3.44 Å)"}, "shortest_distances_of_other_pairs_Å": {"Si–Si": 3.15}, "lowest_mixture_of_other_formulas": [{"formula": "Y5Si3", "space_group": "P6_3/mcm", "share_of_atoms": 0.5, "formation_energy_eV_per_atom": -0.784, "structure_is_from": "the Materials Project"}, {"formula": "Y3SiTe2", "space_group": "Fddd", "share_of_atoms": 0.375, "formation_energy_eV_per_atom": -1.445, "structure_is_by_analogy": true}, {"formula": "Y", "share_of_atoms": 0.125}], "energy_above_that_mixture_meV_per_atom": 67}, "structure": {"cell": {"a": 7.74, "c": 13.758}, "sites": [["Y", "4c", 0, 0, 0], ["Y", "16l", 0.1592, 0.6592, 0.1395], ["Si", "8h", 0.3559, 0.8559, 0], ["Te", "4a", 0, 0, 0.25]], "relaxed_in": "r²SCAN", "before_relaxation": {"source": "a calculated one from the Alexandria database", "space_group": "I4/mcm", "cell": {"a": 7.721, "c": 13.767}, "sites": [["Y", "4c", 0, 0, 0], ["Y", "16l", 0.1595, 0.6595, 0.1393], ["Si", "8h", 0.3585, 0.8585, 0], ["Te", "4a", 0, 0, 0.25]]}}, "run_times": {"relaxation_and_ground_state": ["The learned potential PET-MAD, first guess at the structure, which DFT may not use (16 atoms): 14 s on 4 vCPUs (AMD EPYC).", "r²SCAN single point, 2 runs (16 atoms): 14 s (5×5×5 k-mesh, light settings) and 17 s (3×3×3 k-mesh, spin-polarised) on 4 vCPUs (Intel Xeon).", "r²SCAN single point, 15 runs (spin-polarised): from 7 s (16 atoms, 128 k-points, light settings) to 1.9 min (32 atoms, 64 k-points, light settings) on 16 vCPUs, summing to 11 min.", "r²SCAN relaxation, 4 runs (spin-polarised): from 81 s (16 atoms, 5×5×5 k-mesh, 6 steps) to 3.4 min (32 atoms, 75 k-points, 6 steps) on 16 vCPUs (Intel Xeon), summing to 9.2 min.", "r²SCAN single point, 2 runs (16 atoms, 5×5×5 k-mesh, spin-polarised, light settings): 93 to 94 s each on 16 vCPUs.", "r²SCAN single point with band energies (16 atoms, 256 k-points, bands at 70 k-points, spin-polarised): 61 s on 16 vCPUs (AMD EPYC).", "r²SCAN single point with density of states (16 atoms, 75 k-points, 600-point k-mesh for the density of states, spin-polarised): 34 s on 16 vCPUs (Intel Xeon).", "r²SCAN+SOC single point with density of states (16 atoms, 75 k-points, 600-point k-mesh for the density of states): 3.9 min on 16 vCPUs (Intel Xeon).", "Together these used 7.8 vCPU-hours."]}}